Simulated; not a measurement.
{"formula": "CsRbAu2Se2", "space_group": "Amm2", "property": "orbital make-up of the electronic states", "method": {"name": "r²SCAN+rVV10, with Löwdin's projections of the states", "program": "our DFT code", "known_error": "In our tests on 61 crystals, our DFT code and VASP agreed within 0.05 eV on a centre and 1 point on a share nine times in ten, but another choice of orbitals often changes a share by 10 to 60% of itself, and typically moves a centre by 0.1 eV, or by 0.3 for an early metal's d and 0.7 for a metal's p."}, "notes": ["Our DFT code projects the states on free atoms' orbitals, made orthogonal by Löwdin's method, and our own script averages over energy, so counts and shares are approximate.", "A shell's centre is the mean energy of the middle 80% of its filled states, over all its element's atoms, and its marks are the means around their 10% and 90% points. Its count includes its share of the bonds, so a formally empty shell has one too.", "Energies are from the valence-band top, and states are counted down to −12 eV, or −17 for Cs 5p, Rb 4p and Se 4p. A shell may have gaps between its marks, so its centre is a mean and needn't be a level. Weight in a distant band can pull a mark far out, and the centre too.", "The shares of the highest filled and the lowest empty state are means over any states that are degenerate with them. Those within 0.3 eV can differ, since a flatter band nearby can outweigh that state.", "The empty d shell of Cs isn't projected on, so the other atoms' shares take in part of that weight.", "These states are calculated without spin–orbit coupling, which would split Au 5d, Cs 5p, Rb 4p and Se 4p.", "The remaining notes are on the crystal's structure and ground state.", "The gap in r²SCAN+rVV10 is typically 20 to 30% too narrow, by our tests."], "caution": "Some of these results are doubtful; see the notes after them.", "values": {"filled_shells": {"Cs 5p": {"electrons_per_atom": 6.0, "centre_eV": -8.55, "lower_mark_eV": -8.7, "upper_mark_eV": -8.1}, "Rb 4p": {"electrons_per_atom": 6.0, "centre_eV": -11.33, "lower_mark_eV": -11.4, "upper_mark_eV": -11.2}, "Au 5d": {"electrons_per_atom": 9.6, "centre_eV": -3.4, "lower_mark_eV": -4.8, "upper_mark_eV": -2.1}, "Se 4p": {"electrons_per_atom": 4.9, "centre_eV": -2.41, "lower_mark_eV": -5.3, "upper_mark_eV": -0.6}}, "shares_within_0.3_eV_of_the_valence_band_top_percent": {"Se 4p": 76, "Au 5d": 20, "the rest": 4}, "shares_within_0.3_eV_of_the_conduction_band_bottom_percent": {"Se 4p": 10, "Au 5d": 7, "the rest": 83}, "shares_of_the_highest_filled_state_percent": {"Se 4p": 79, "Au 5d": 19, "the rest": 2}, "shares_of_the_lowest_empty_state_percent": {"Se 4p": 7, "Au 5d": 6, "the rest": 86}}, "structure": {"cell": {"a": 6.739, "b": 6.921, "c": 8.54}, "sites": [["Cs", "2a", 0, 0, 0], ["Rb", "2b", 0.5, 0, 0.2608], ["Au", "4c", 0.2492, 0, 0.6236], ["Se", "2a", 0, 0, 0.4171], ["Se", "2b", 0.5, 0, 0.8285]], "relaxed_in": "r²SCAN+rVV10", "starting_structure": "a calculated one from the Open Quantum Materials Database"}, "ground_state": {"method": "r²SCAN+rVV10", "program": "our DFT code", "energy_above_hull_meV_per_atom": 6, "magnetic_order": "none"}, "notes_on_the_results": {"notes": ["The highest energy at which Cs 5p holds most of the states is −8.26 eV, and the next band begins 2.55 eV above that. The highest energy at which Rb 4p holds most of the states is −11.11 eV, and the next band begins 2.40 eV above that.", "The rest of the states lies in shells that aren't named, such as most elements' outer s, or in no orbital, as between the atoms. At the conduction-band bottom it is so large that the named shells are a poor description. Most metals' empty p shells aren't projected on, so their neighbours' counts and shares take in part of that weight."]}, "run_times": {"this_property": ["Our DFT code, r²SCAN+rVV10 single point with density of states (6 atoms, 100 k-points, 1,089-point k-mesh for the density of states): 40 s on 16 vCPUs (Intel Xeon)."]}}